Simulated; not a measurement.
{"formula": "La3CuSiS7", "space_group": "P6_3", "property": "point defect", "of": {"defect": "interstitial H"}, "method": {"name": "HSE06 supercell at one k-point, with the atoms held where r²SCAN left them after a search in PBEsol, and corrected for its size", "program": "VASP 6.6.1, with our DFT code for the band gap and the permittivities, and pydefect 0.10.1 for the correction", "known_error": "Hydrogen's levels were 0.09 eV from measured ones on average in eight semiconductors."}, "notes": ["Charges from +1 to −1 were calculated, in a supercell of 48 atoms whose images lie 10.4 Å apart. There, at one mean-value k-point, away from Γ, VASP relaxed twelve defect structures with PBEsol, and then, with r²SCAN, the best at each charge that the defect held. A relaxation stops, often at its first step in the second functional, once it is predicted to gain under 4 meV more in the first or 8 meV in the second, and that gain is counted. One that runs out of steps may have up to 50 meV left. The size correction (after Kumagai and Oba) uses a static permittivity of 14.1 to 15.8 by axis.", "Only its likeliest places were calculated, so a lower one may have been missed. Only the nearest neighbours are listed, so longer bonds may be left out.", "The remaining notes are on the crystal's structure and ground state.", "r²SCAN puts Cu's and Ag's filled d levels too high, so such a compound's gap is typically 0.6 to 1.1 eV too narrow, and can close."], "caution": "Some of these results are doubtful; see the notes after them.", "values": {"host_band_gap_eV": 2.67, "stable_charges": [1, -1], "transition_levels": [{"charges": "+1/-1", "above_valence_band_eV": 1.54, "below_conduction_band_eV": 1.13}]}, "structure": {"cell": {"a": 10.358, "c": 5.851}, "sites": [["La", "6c", 0.1233, 0.3568, 0], ["Cu", "2a", 0, 0, 0.0223], ["Si", "2b", "1/3", "2/3", 0.4138], ["S", "2b", "1/3", "2/3", 0.7732], ["S", "6c", 0.0843, 0.2466, 0.5135], ["S", "6c", 0.1161, 0.5899, 0.2752]], "relaxed_in": "r²SCAN", "starting_structure": "a calculated one from the Materials Project"}, "ground_state": {"method": "r²SCAN", "program": "our DFT code", "energy_above_hull_meV_per_atom": 0, "magnetic_order": "none"}, "notes_on_the_results": {"notes": ["VASP then ran HSE06 on three of the defect's structures and on the perfect cell, with the atoms held. Those are the states that were stable in r²SCAN or might become so, and the hybrid hasn't tested any other charge. The valence-band top is the perfect cell's highest level, moved by r²SCAN's step from its k-point to the true top, and the gap of 2.7 eV is HSE06's by our DFT code.", "As the Fermi level rises through the gap, the defect's charge goes from +1 to −1. (+1/−1) lies 1.54 eV above the valence-band top and 1.13 eV below the conduction-band bottom. It takes more than one electron at once (negative U), and there the charge 0 lies 0.91 eV higher.", "Counting from the valence-band top, the study from r²SCAN's energies, in the same gap, has (+1/−1) at 1.49 eV.", "At a charge of +1, it has 1 S at 1.36 Å. At a charge of −1, it has 2 La at 2.18 Å and 1 S at 2.65 Å.", "Much of the conduction-band bottom lies on La, whose 4f levels r²SCAN misplaces, so the defect's levels are less sure than usual.", "HSE06 often makes so wide a gap too narrow, by a few tenths of an eV or, in the widest, by over 2 eV, so levels may lie further from one edge or both than is given, and one just inside the true gap may be missed."]}, "run_times": {"this_property": ["Our DFT code, r²SCAN single point (24 atoms, 36 k-points): 25 s on 4 vCPUs (AMD EPYC).", "Our DFT code, HSE06 single point with band energies (24 atoms, 36 k-points, bands at 2 k-points): 3.6 min on 32 vCPUs (AMD EPYC).", "Our DFT code, r²SCAN single point with band energies (24 atoms, 45 k-points, bands at 4 k-points): 33 s on 4 vCPUs (AMD EPYC).", "Our DFT code, r²SCAN DFPT Γ-point phonons, permittivity and Born charges with their ground state (24 atoms, 45 k-points, further k-points of its own for the field's response): 2.7 min on 16 vCPUs (AMD EPYC).", "pydefect, finite-size charge corrections, 14 runs: 2 s each on 4 vCPUs (AMD EPYC), summing to 28 s.", "Its runs, timed or not, include those on the perfect crystal, and the semilocal search for the defect's structures."]}}